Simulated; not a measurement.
{"formula": "MgSiAs2", "space_group": "I-42d", "property": "core-level shift in X-ray photoemission", "of": {"line": "Mg 2p", "reference": "magnesium, in space group 194"}, "method": {"name": "r²SCAN without spin–orbit coupling, with a core electron taken out of one atom in a supercell of 64 atoms, and the valence electrons relaxed (ΔSCF). Our own script subtracts the reference crystal's result", "program": "VASP 6.6.1, with our DFT code and pydefect 0.10.1 for a charged supercell's images", "known_error": "In our tests on 31 lines of mostly covalent crystals with a gap and no oxygen or halogen, it missed the measured shifts by 0.3 eV on average, usually too high, and by about 0.9 in diamond, AlN and ZnS, while in ionic oxides most shifts were about 1 eV too high."}, "notes": ["The hole leaves the supercell charged. The screening part includes a correction of +0.21 eV for its periodic images, with the electrons' permittivity of 8.6 to 9.0 that our DFT code gives in r²SCAN.", "Counted from the valence band's top, as the known error's measurements of such crystals are too, a shift tells as much of that top as of the atom's charge. Counted from the Fermi level, as most spectra are, the line would lie higher by up to that top's real distance from the conduction band. The top is r²SCAN's, whose error differs between kinds of state, so a small shift between two crystals with unlike tops may be the functional's.", "A positive shift is a higher binding energy than the reference's. The initial-state part is from the level's depth in the ground state, and the screening part is positive where the hole is screened less well than in the reference. Satellites, vibrations and surfaces are left out.", "The level's depth is from the crystal's own cell, and the screening part from two runs of the supercell with the same settings, with the hole and without. There the hole's atom is a species of its own, and the others may have softer PAW files.", "The reference was calculated at its measured structure.", "The remaining notes are on the crystal's structure and ground state.", "The gap in r²SCAN is typically 20 to 30% too narrow, by our tests."], "structure": {"cell": {"a": 5.917, "c": 10.686}, "sites": [["Mg", "4a", 0, 0, 0], ["Si", "4b", 0, 0, 0.5], ["As", "8d", 0.2865, 0.25, 0.125]], "relaxed_in": "r²SCAN", "starting_structure": "a calculated one from the Materials Project"}, "values": {"binding_energy_from_the_valence_band_top_eV": 49.43, "binding_energy_shift_eV": -0.07, "initial_state_part_eV": -0.88, "screening_part_eV": 0.81, "counted_from": "the valence band's top", "reference_counted_from": "the Fermi level"}, "ground_state": {"method": "r²SCAN", "program": "our DFT code", "energy_above_hull_meV_per_atom": 0, "magnetic_order": "none"}, "run_times": {"this_property": ["Our DFT code, r²SCAN DFPT permittivity and Born charges with their ground state (8 atoms, 5×5×5 k-mesh, 6×6×6 k-mesh for the field's response in a reduced basis): 72 s on 16 vCPUs (AMD EPYC).", "pydefect, image-charge correction: 3 s on 4 vCPUs (AMD EPYC).", "Its runs, timed or not, include those on its reference."]}}